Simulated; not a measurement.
{"formula": "BaPd(IO3)4", "space_group": "P1", "property": "the band gap in the modified Becke–Johnson potential, a semilocal stand-in for a hybrid", "method": {"name": "the mBJ potential, starting from the crystal as relaxed in r²SCAN", "program": "VASP 6.6.1", "run_in": "mBJ", "in_general": "Tran and Blaha's potential (2009) is made for gaps. It is self-consistent on the ground state's structure and magnetic order, without spin–orbit coupling. In our tests against measured gaps, it erred by 0.2 eV without bias for 29 common s–p semiconductors, where r²SCAN was 0.55 too low. mBJ averaged 0.7 too low for wide-gap insulators, 0.4 for empty d shells and 1.3 for copper(I). Open d shells can be far off. VASP gives the potential and its levels, and our own scripts find the band edges.", "caveats": ["The authors of mBJ fitted its two parameters to the measured band gaps of 23 solids, and this crystal may have been among them."]}, "values": {"band_gap_in_mBJ_in_eV": 2.51, "excess_of_the_least_direct_gap_over_the_band_gap_in_mBJ_in_eV": 0.02}, "structure": {"cell": {"a": 5.835, "b": 7.374, "c": 8.109, "alpha": 105.35, "beta": 94.36, "gamma": 112.66}, "sites": [["Ba", "1a", 0.0008, 0.0003, 0.0003], ["Pd", "1a", 0.2191, 0.9977, 0.4747], ["I", "1a", 0.3011, 0.6928, 0.6898], ["I", "1a", 0.3075, 0.6432, 0.1739], ["I", "1a", 0.6111, 0.3441, 0.848], ["I", "1a", 0.6823, 0.308, 0.3425], ["O", "1a", 0.0326, 0.3955, 0.0943], ["O", "1a", 0.0801, 0.7809, 0.5928], ["O", "1a", 0.111, 0.7894, 0.2356], ["O", "1a", 0.1692, 0.697, 0.8862], ["O", "1a", 0.2919, 0.2109, 0.7066], ["O", "1a", 0.3401, 0.2131, 0.3528], ["O", "1a", 0.424, 0.6436, 0.3865], ["O", "1a", 0.483, 0.3109, 0.0417], ["O", "1a", 0.5765, 0.9396, 0.774], ["O", "1a", 0.6306, 0.6018, 0.8781], ["O", "1a", 0.688, 0.0639, 0.2283], ["O", "1a", 0.8121, 0.3393, 0.5637]], "relaxed_in": "r²SCAN", "starting_structure": "a measured one from the Crystallography Open Database"}, "notes_on_the_results": {"notes": ["Band gap in mBJ, by VASP, on the structure that r²SCAN gave: 2.51 eV, indirect, from the zone-boundary point k = (0, 0, 0.5) to the zone-boundary point k = (0.5, 0, −0.5). The least direct gap is 2.53 eV, at the zone-boundary point k = (0.5, 0, −0.5). Here k is in the reciprocal axes of the conventional cell.", "The potential's strength c, which follows from the cell's mean of |∇ρ|/ρ, is 1.42. Becke and Johnson's own potential has c = 1.", "Band gap in r²SCAN itself, by our DFT code in the ground state: 2.35 eV, indirect, from the zone-boundary point k = (0, 0, 0.5) to the zone-boundary point k = (0.5, 0, −0.5)."]}, "run_times": {"this_calculation": ["VASP, mBJ ground state and band-edge search, with its SCF unconverged (18 atoms, 36 k-points): 37 min on 16 vCPUs (Intel Xeon).", "VASP, mBJ ground state and band-edge search (18 atoms, 36 k-points): 6.2 min on 16 vCPUs (AMD EPYC).", "Together these used 11 vCPU-hours."]}}